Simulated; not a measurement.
{"formula": "La8SiSb5", "space_group": "I-4", "property": "relaxed structure and formation energy", "method": {"name": "r²SCAN+rVV10", "program": "dft"}, "notes": ["A learned potential took the relaxation's first steps, and DFT finished it. No distortion of lower symmetry was looked for, except any that an order of spins or orbitals brings, so the crystal may be unstable against one.", "The values with spin–orbit coupling rest on a further run, with no atom moved. All the others leave it out.", "The hull is built from a list of measured and predicted phases of these elements, in the same method. Most of those were relaxed by a learned potential and then loosely by DFT, which in a few left the potential's cell as it was.", "The states at the Fermi level are averaged over about 0.1 eV.", "A label such as La1 counts that element's sites, in the structure's order.", "The formation energy is relative to double hcp La, diamond Si and rhombohedral Sb.", "Our list of phases has no other structure of this formula, so none was compared."], "structure": {"cell": {"a": 9.59, "c": 9.663}, "sites": [["La", "8g", 0.0699, 0.1768, 0.299], ["La", "8g", 0.0707, 0.3068, 0.9486], ["Si", "2a", 0, 0, 0], ["Sb", "2c", 0, 0.5, 0.25], ["Sb", "8g", 0.1204, 0.2519, 0.6229]], "relaxed_in": "r²SCAN+rVV10", "before_relaxation": {"source": "a calculated one from the Alexandria database", "space_group": "I-4", "cell": {"a": 9.614, "c": 9.69}, "sites": [["La", "8g", 0.0697, 0.1763, 0.2987], ["La", "8g", 0.0708, 0.3069, 0.9483], ["Si", "2a", 0, 0, 0], ["Sb", "2c", 0, 0.5, 0.25], ["Sb", "8g", 0.1206, 0.252, 0.6226]]}}, "values": {"formation_energy_eV_per_atom": -1.243, "energy_above_hull_meV_per_atom": 12, "cohesive_energy_eV_per_atom": 5.0, "band_gap_eV": 0.0, "states_at_fermi_level_per_eV_per_atom": 1.08, "unenhanced_sommerfeld_coefficient_mJ_per_K2_per_mol_of_atoms": 2.54, "density_g_per_cm3": 6.53, "volume_Å3_per_atom": 31.74, "magnetic_order": "none", "formation_energy_with_spin_orbit_eV_per_atom": -1.245, "band_gap_with_spin_orbit_eV": 0.0, "states_at_fermi_level_with_spin_orbit_per_eV_per_atom": 1.08, "dimensions_of_bonding": 3, "is_polar": false, "nearest_neighbours_Å": {"La–Si": 3.06, "La–Sb": 3.21}, "neighbours": {"La1": "5 Sb at 3.21 to 3.49 Å, 1 Si at 3.42 Å and 3 La (1 at 3.61, 1 at 3.65 and 1 at 3.74 Å)", "La2": "1 Si at 3.06 Å, 5 Sb at 3.21 to 3.52 Å and 4 La at 3.61 to 4.06 Å", "Si": "8 La (4 at 3.06 and 4 at 3.42 Å)", "Sb1": "8 La (4 at 3.21 and 4 at 3.52 Å)", "Sb2": "8 La at 3.21 to 3.52 Å"}, "lowest_mixture_of_other_formulas": [{"formula": "La5SiSb2", "space_group": "Pnma", "share_of_atoms": 0.571, "formation_energy_eV_per_atom": -1.056, "structure_is_by_analogy": true}, {"formula": "LaSb", "space_group": "Fm-3m", "share_of_atoms": 0.429, "formation_energy_eV_per_atom": -1.52, "structure_is_from": "the Materials Project"}], "energy_above_that_mixture_meV_per_atom": 12}, "notes_on_the_results": {"notes": ["The relaxed crystal is itself among the listed phases, one from Alexandria.", "No lower state came from starting with parallel or opposed spins. The first, coarse run had moments, which died in the relaxation."], "on_the_method": {"known_error": "On compounds with a large volume per atom in our tests, it missed measured formation enthalpies by 0.06 eV per atom and volumes by 1.7% on average. Its competing phases and elements may have used any of our builds. Put on one zero, their energies agreed within 0.13 meV per atom in nine of ten, but about one magnetic run in fifty ended in another state."}}, "run_times": {"relaxation_and_ground_state": ["The learned potential PET-MAD, first guess at the structure, which DFT may not use (14 atoms): 14 s on 4 vCPUs (Intel Xeon).", "r²SCAN+rVV10 single point, 8 runs: from 19 s (14 atoms, 72 k-points, light settings) to 1.7 min (28 atoms, 36 k-points, spin-polarised, light settings) on 4 vCPUs, summing to 7.8 min.", "r²SCAN+rVV10 single point, 8 runs (14 atoms): from 16 s to 48 s (both of those: 72 k-points, spin-polarised, light settings) on 16 vCPUs, summing to 3.8 min.", "r²SCAN+rVV10 single point, 2 runs (spin-polarised, light settings): 3 s (14 atoms, 72 k-points) and 4 s (28 atoms, 36 k-points) on one H100 GPU.", "r²SCAN+rVV10 relaxation, 2 runs (14 atoms, 96 k-points, spin-polarised, 5 steps): 40 to 57 s each on 16 vCPUs (AMD EPYC).", "r²SCAN+rVV10 single point with band energies (14 atoms, 96 k-points, bands at 89 k-points): 38 s on 16 vCPUs (AMD EPYC).", "r²SCAN+rVV10 single point with density of states (14 atoms, 45 k-points, 360-point k-mesh for the density of states): 59 s on 4 vCPUs (Intel Xeon 6975P-C).", "r²SCAN+rVV10+SOC single point with density of states (14 atoms, 45 k-points, 360-point k-mesh for the density of states): 75 s on 16 vCPUs (AMD EPYC).", "Together these used 2.6 vCPU-hours and 7 s of an H100."]}}